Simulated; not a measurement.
{"formula": "Al2Sn2Se5", "space_group": "C2/m", "property": "relaxed structure and formation energy", "method": {"name": "r²SCAN+rVV10", "program": "dft"}, "notes": ["A learned potential took the relaxation's first steps, and DFT finished it. No distortion of lower symmetry was looked for, except any that an order of spins or orbitals brings, so the crystal may be unstable against one.", "The values with spin–orbit coupling rest on a further run, with no atom moved. All the others leave it out.", "The hull is built from a list of measured and predicted phases of these elements, in the same method. Most of those were relaxed by a learned potential and then loosely by DFT, which in a few left the potential's cell as it was.", "A label such as Se1 counts that element's sites, in the structure's order.", "The formation energy is relative to fcc Al, grey Sn and trigonal Se.", "Our list of phases has no other structure of this formula, so none was compared."], "caution": "Some of these results are doubtful; see the notes after them.", "values": {"formation_energy_eV_per_atom": -0.636, "energy_above_hull_meV_per_atom": 134, "cohesive_energy_eV_per_atom": 3.74, "band_gap_eV": 0.63, "gap_is_direct": false, "least_direct_gap_eV": 0.83, "density_g_per_cm3": 4.35, "volume_Å3_per_atom": 29.13, "magnetic_order": "none", "formation_energy_with_spin_orbit_eV_per_atom": -0.63, "band_gap_with_spin_orbit_eV": 0.6, "least_direct_gap_with_spin_orbit_eV": 0.82, "dimensions_of_bonding": 3, "is_polar": false, "nearest_neighbours_Å": {"Al–Se": 2.29, "Sn–Se": 2.77}, "neighbours": {"Al": "4 Se (1 at 2.29, 1 at 2.44 and 2 at 2.49 Å) [AlSe₄ tetrahedron, angles 98 to 126°]", "Sn": "5 Se (1 at 2.77, 2 at 2.83 and 2 at 3.12 Å) [1 more Se at 3.52 Å]", "Se1": "4 Sn at 2.83 Å", "Se2": "1 Al at 2.29 Å and 3 Sn (1 at 2.77 and 2 at 3.12 Å)", "Se3": "3 Al (1 at 2.44 and 2 at 2.49 Å)"}, "shortest_distances_of_other_pairs_Å": {"Al–Al": 3.23, "Sn–Sn": 3.97}, "lowest_mixture_of_other_formulas": [{"formula": "Al4SnSe7", "space_group": "Pc", "share_of_atoms": 0.667, "formation_energy_eV_per_atom": -0.917, "structure_is_by_analogy": true}, {"formula": "SnSe", "space_group": "Pnma", "share_of_atoms": 0.333, "formation_energy_eV_per_atom": -0.478, "structure_is_from": "the Materials Project"}], "energy_above_that_mixture_meV_per_atom": 134}, "structure": {"cell": {"a": 15.021, "b": 3.971, "c": 9.963, "beta": 118.08}, "sites": [["Al", "4i", 0.2201, 0, 0.6006], ["Sn", "4i", 0.408, 0, 0.0961], ["Se", "2a", 0, 0, 0], ["Se", "4i", 0.2245, 0, 0.8334], ["Se", "4i", 0.3668, 0, 0.5567]], "relaxed_in": "r²SCAN+rVV10", "before_relaxation": {"source": "a calculated one from the Alexandria database", "space_group": "C2/m", "cell": {"a": 15.373, "b": 4.03, "c": 10.083, "beta": 117.94}, "sites": [["Al", "4i", 0.2182, 0, 0.5981], ["Sn", "4i", 0.4052, 0, 0.0888], ["Se", "2a", 0, 0, 0], ["Se", "4i", 0.2203, 0, 0.8295], ["Se", "4i", 0.3651, 0, 0.5603]]}}, "notes_on_the_results": {"notes": ["With a gap as narrow as this crystal's, r²SCAN+rVV10 can put the wrong valley lowest, as it does in Ge.", "Through its 4 Se, Al shares edges with 2 Al, and corners with 2 Al (Al–Se–Al 106°) and 3 Sn. Through its 5 Se, Sn shares edges with 5 Sn, and corners with 3 Al and 2 Sn (Sn–Se–Sn 180°).", "No moments survive from a start with parallel spins.", "The band gap is indirect, from the zone-boundary point k = (0, 0, 0.5) to the zone-boundary point k = (0.5, 0.5, −0.5). The least direct gap lies at the zone-boundary point k = (0, 0, 0.5). Here k is in the reciprocal axes of the conventional cell.", "At its size, the gap in r²SCAN+rVV10 is typically 20 to 40% too narrow, by our tests, and can be under half the real one."], "on_the_method": {"known_error": "On compounds with a large volume per atom in our tests, it missed measured formation enthalpies by 0.06 eV per atom and volumes by 1.7% on average. Its competing phases and elements may have used any of our builds. Put on one zero, their energies agreed within 0.13 meV per atom in nine of ten, but about one magnetic run in fifty ended in another state."}}, "run_times": {"relaxation_and_ground_state": ["The learned potential PET-MAD, first guess at the structure, which DFT may not use (9 atoms): 13 s on 4 vCPUs (AMD EPYC).", "r²SCAN+rVV10 single point, 2 runs (9 atoms): 10 s (54 k-points) and 13 s (36 k-points, spin-polarised) on 4 vCPUs (AMD EPYC).", "r²SCAN+rVV10 relaxation, 2 runs (9 atoms): 9 s (160 k-points, 2 steps) and 16 s (81 k-points, 10 steps) on 16 vCPUs (AMD EPYC).", "r²SCAN+rVV10 single point with band energies, 2 runs (9 atoms, 96 k-points): 8 s (bands at 35 k-points) and 10 s (bands at 141 k-points) on 16 vCPUs (AMD EPYC).", "r²SCAN+rVV10+SOC single point with band energies (9 atoms, 54 k-points, bands at 11 k-points): 12 s on 16 vCPUs (AMD EPYC).", "Together these used 17 vCPU-minutes."]}}